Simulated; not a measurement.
{"formula": "Fe2PdO5", "space_group": "C2/c", "property": "altermagnetism and spin splitting", "method": {"name": "r²SCAN+U (U = 2.5 eV on Fe)", "program": "dft", "known_error": "Its classing of a given order agreed with a second analysis for all 137 antiferromagnets in our tests, so it is as sure as the calculated order and structure."}, "notes": ["The remaining notes are on the crystal's structure and ground state.", "In our tests on oxides, the gap in r²SCAN with a U missed measured ones by 0.5 eV on average, and was about as often too wide as too narrow.", "r²SCAN+U can choose the wrong magnetic order, or give one to a crystal that really has none."], "values": {"is_altermagnet": false, "largest_spin_moment_within_a_sphere_μB": 3.82, "best_other_order_less_best_altermagnet_meV_per_magnetic_atom": -6.8}, "structure": {"cell": {"a": 10.196, "b": 5.107, "c": 6.991, "beta": 111.29}, "sites": [["Fe", "8f", 0.1363, 0.4888, 0.2291], ["Pd", "4a", 0, 0, 0], ["O", "4e", 0, 0.8035, 0.25], ["O", "8f", 0.0824, 0.3408, 0.4529], ["O", "8f", 0.1876, 0.1559, 0.151]], "relaxed_in": "r²SCAN+U (U = 2.5 eV on Fe)", "starting_structure": "a calculated one from the Open Quantum Materials Database"}, "ground_state": {"method": "r²SCAN+U", "program": "dft", "energy_above_hull_meV_per_atom": 4, "magnetic_order": "antiferromagnetic"}, "notes_on_the_results": {"notes": ["In the calculated order, spins are parallel out to 2.90 Å, and opposed in all of the Fe–Fe pairs at 3.39 Å and in all at 3.50 Å. The real crystal's pattern can be another.", "It isn't an altermagnet, since a translation takes one spin's atoms to the other's, which makes the two spins' bands the same at every k-point. Of the orders that were searched, the best altermagnet lies 6.8 meV per Fe higher. That compares the best order of each sort on the structure and k-points of the search's rougher runs, and so leaves out what each gains by relaxing."]}}